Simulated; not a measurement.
{"formula": "Sr2Ga", "space_group": "C2/m", "property": "plasma frequency and Fermi velocity", "method": {"name": "r²SCAN+rVV10", "program": "The DFT code and BoltzTraP2 26.3.1", "known_error": "In our tests on 28 metals, its plasma frequencies missed the measured ones by 13% in the median and were mostly too high, most of all in the magnets Fe and FeSn, at 1.7 and 2.6 times the measured."}, "notes": ["BoltzTraP2 interpolated the bands from 352 irreducible k-points. The sums over the Fermi surface are at 300 K, without spin–orbit coupling. The plasma frequency is Drude's, unscreened. All electrons are taken to have one mean free path λ, which isn't calculated. Correlations that make electrons heavier are left out.", "These are the figures of the magnetic order that is given, and can change much with that order."], "caution": "The crystal's structure or ground state is in some doubt; see the notes after the results.", "values": {"plasma_frequency_eV": 1.48, "rms_fermi_velocity_1e5_m_per_s": 2.59, "resistivity_times_mean_free_path_1e-16_ohm_m2": 62.8, "lowest_plasma_frequency_eV": 1.26, "highest_plasma_frequency_eV": 1.8, "resistivity_times_mean_free_path_along_best_axis_1e-16_ohm_m2": 46.0, "resistivity_times_mean_free_path_along_worst_axis_1e-16_ohm_m2": 78.6}, "structure": {"cell": {"a": 16.431, "b": 4.426, "c": 6.62, "beta": 101.14}, "sites": [["Sr", "4i", 0.0852, 0, 0.2895], ["Sr", "4i", 0.3408, 0, 0.1774], ["Ga", "4i", 0.2659, 0, 0.6181]], "relaxed_in": "r²SCAN+rVV10", "starting_structure": "a calculated one from the Alexandria database"}, "ground_state": {"method": "r²SCAN+rVV10", "program": "dft", "energy_above_hull_meV_per_atom": 8, "magnetic_order": "antiferromagnetic"}, "notes_on_the_results": {"notes": ["The plasma frequency is 1.80 eV at 29° from [10−1], 1.32 along b and 1.26 at 17° from [101], with a root mean square of 1.48. On their own k-mesh, these sums have 0.49 states per eV and atom at the Fermi level.", "The resistivity times λ is 46.0 × 10⁻¹⁶ Ω m² at 25° from c, 75.1 along b and 78.6 at 12° from [101], with a harmonic mean of 62.8.", "The remaining notes are on the crystal's structure and ground state.", "Only estimates put some other structures of this formula higher, so one may still be lower. They rest partly on a stored DFT result in the DFT code's r²SCAN, shifted by a fit to the scale of the DFT code's r²SCAN+rVV10, and partly on a structure that a learned potential relaxed, and DFT didn't.", "Only some starts reach its moments, and DFT often gives such a metal moments that the real one lacks, so this one's may not be real."]}, "run_times": {"this_property": ["r²SCAN+rVV10 single point with band energies, 5 runs (12 atoms, 196 k-points, spin-polarised): from 22 s (bands at 52 k-points) to 83 s (bands at 352 k-points) on 16 vCPUs (AMD EPYC), summing to 5.2 min.", "BoltzTraP2, band interpolation and Boltzmann transport, 3 runs (12 atoms): from 4 s (16 bands, 52 irreducible k-points) to 5 s (18 bands, 352 irreducible k-points) on 4 vCPUs (AMD EPYC), summing to 14 s.", "Together these used 84 vCPU-minutes."]}}